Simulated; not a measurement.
{"formula": "AgZn2AlS4", "space_group": "I-42m", "property": "point defect", "of": {"defect": "N on S's site"}, "method": {"name": "DD-RSH-CAM supercell at one k-point, with the atoms held where r²SCAN left them after a search in PBEsol, and corrected for its size", "program": "VASP 6.6.1, with our DFT code for the band gap and the permittivities, and pydefect 0.10.1 for the correction", "known_error": "Four deep acceptors' levels were 0.4 to 1.2 eV deeper than measured."}, "notes": ["Charges from +1 to −1 were calculated, in a supercell of 48 atoms whose images lie 10.2 Å apart. There, at one mean-value k-point, away from Γ, VASP relaxed eight defect structures with PBEsol, and then, with r²SCAN, the best at each charge that the defect held. A relaxation stops, often at its first step in the second functional, once it is predicted to gain under 4 meV more in the first or 8 meV in the second, and that gain is counted. One that runs out of steps may have up to 50 meV left. The size correction (after Kumagai and Oba) uses a static permittivity of 8.1 to 8.3 by axis.", "VASP then ran DD-RSH-CAM on four of the defect's structures and on the perfect cell, with the atoms held. Those are the states that were stable in r²SCAN or might become so, and the hybrid hasn't tested any other charge. The valence-band top is the perfect cell's highest level, moved by r²SCAN's step from its k-point to the true top, and the gap of 3.8 eV is DD-RSH-CAM's by our DFT code. DD-RSH-CAM's share of exact exchange falls from 100% at short range to 18% at long range, which is the inverse of the crystal's electronic permittivity, and is half way between at 0.4 Å.", "Only the nearest neighbours are listed, so longer bonds may be left out.", "The remaining notes are on the crystal's structure and ground state.", "r²SCAN puts Cu's and Ag's filled d levels too high, so such a compound's gap is typically 0.6 to 1.1 eV too narrow, and can close."], "caution": "Some of these results are doubtful; see the notes after them.", "structure": {"cell": {"a": 5.538, "c": 10.63}, "sites": [["Ag", "2a", 0, 0, 0], ["Zn", "4d", 0, 0.5, 0.25], ["Al", "2b", 0, 0, 0.5], ["S", "8i", 0.2292, 0.2292, 0.3711]], "relaxed_in": "r²SCAN", "starting_structure": "a calculated one from the Alexandria database"}, "values": {"host_band_gap_eV": 3.8, "stable_charges": [1, 0, -1], "further_charges_may_be_stable": true, "transition_levels": [{"charges": "+1/0", "above_valence_band_eV": 0.9, "below_conduction_band_eV": 2.9}, {"charges": "0/-1", "above_valence_band_eV": 1.14, "below_conduction_band_eV": 2.66}]}, "ground_state": {"method": "r²SCAN", "program": "our DFT code", "energy_above_hull_meV_per_atom": 13, "magnetic_order": "none"}, "notes_on_the_results": {"notes": ["As the Fermi level rises through the gap, the defect's charge goes from +1 to 0, then −1. (+1/0) lies 0.90 eV above the valence-band top and 2.90 eV below the conduction-band bottom. (0/−1) lies 1.14 eV above the valence-band top and 2.66 eV below the conduction-band bottom.", "Counting from the valence-band top, the study from r²SCAN's energies, in HSE06's gap of 3.1 eV, has (0/−1) at 0.85 eV. That puts (0/−1) 2.24 eV below HSE06's conduction-band bottom. That study's energy at a charge of 0 isn't plain r²SCAN's, whose self-interaction tends to spread a carrier. The trapped hole's energy is taken from its orbital, as calculated in the same structure without that carrier.", "At a charge of −1, it has 1 Al at 1.81 Å, 2 Zn at 1.95 Å and 1 Ag at 2.25 Å, where S had 1 Al at 2.26 Å, 2 Zn at 2.35 Å and 1 Ag at 2.52 Å. At a charge of 0, with one unpaired electron and 59% of the atoms' spin on one N, it has 1 Al at 1.86 Å, 2 Zn at 2.03 Å and 1 Ag at 2.21 Å, where S had 1 Al at 2.26 Å, 2 Zn at 2.35 Å and 1 Ag at 2.52 Å. At a charge of +1, it has 1 S at 1.83 Å, 1 Al at 1.90 Å and 2 Zn at 2.10 Å, where S had 1 Al at 2.26 Å, 2 Zn at 2.35 Å and 1 Ag at 2.52 Å (of which 1 Ag is now 3.91 Å away), and lies 1.0 Å off the site, and one S atom has moved 0.9 Å towards the defect's site.", "At a charge of 0, DD-RSH-CAM leaves a force of 0.7 eV/Å, net of any in the perfect cell, on an atom, so that state might gain up to some tenths of an eV by relaxing. With self-interaction taken out, the study in r²SCAN traps a hole 0.85 eV from the valence-band top, at a charge of 0. Methods can differ by half an eV or more on such a carrier, even on one structure.", "No starting structure put a second hole into the first one's distortion, so a state with two may lie lower than any here, which would deepen its level or add one.", "The charge 0 is stable by only 0.12 eV, which is within this method's error, so it may not be stable at all."]}, "run_times": {"this_property": ["Our DFT code, r²SCAN DFPT permittivity and Born charges with their ground state (8 atoms, 5×5×5 k-mesh, further k-points of its own for the field's response): 10 s on 16 vCPUs (AMD EPYC).", "Our DFT code, RPA@r²SCAN dielectric matrix at one q-point with its ground state (8 atoms, 4 k-points, 680 empty bands, 150 eV screening cutoff): 9 s on 16 vCPUs (AMD EPYC).", "Our DFT code, DD-RSH-CAM single point (8 atoms, 75 k-points): 31 s on 16 vCPUs (Intel Xeon).", "Our DFT code, DD-RSH-CAM's screened stand-in single point with band energies (8 atoms, 75 k-points, bands at 3 k-points): 44 s on 16 vCPUs (AMD EPYC).", "Our DFT code, r²SCAN single point (8 atoms, 75 k-points): 6 s on 4 vCPUs (AMD EPYC).", "Our DFT code, HSE06 single point with band energies (8 atoms, 75 k-points, bands at 3 k-points): 30 s on 16 vCPUs (AMD EPYC).", "Our DFT code, r²SCAN single point with band energies (8 atoms, 147 k-points, bands at 4 k-points): 8 s on 4 vCPUs (AMD EPYC).", "Our DFT code, r²SCAN DFPT Γ-point phonons, permittivity and Born charges with their ground state (8 atoms, 5×5×5 k-mesh, further k-points of its own for the field's response): 22 s on 16 vCPUs (AMD EPYC).", "pydefect, finite-size charge corrections, 14 runs: 2 to 5 s each on 4 vCPUs (AMD EPYC), summing to 47 s.", "Its runs, timed or not, include those on the perfect crystal, and the semilocal search for the defect's structures."]}}